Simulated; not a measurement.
{"material": "amorphous C₇₂Si₂₈ at 2.176 g/cm³", "family": "covalent amorphous films", "design": {"base": "C", "second": "Si", "second_percent": 28, "third": null, "third_percent": 0, "fourth": null, "fourth_percent": 0, "packing": 77}, "nominal_atomic_percent": {"C": 72.0, "Si": 28.0}, "method": "Learned potentials (NEPs) cooled 6 melts of about 100 atoms (starting temperature 3700 to 4000 K) at 8.4 to 140 K/ps, at the design's density. Of several coolings of each, the amorphous one of lowest energy was annealed by the learned potential PET-MAD. The amorphous ones were 4 from NEP89. r²SCAN+rVV10 then relaxed each glass's atoms at 0 K. Springs hindered gas molecules from forming while it was hot, and where there is Si they also hinder any O from bonding to C or H. The density is an input. So fast a quench leaves far more dangling bonds than a real film has, and the composition may really crystallise or unmix. VASP then calculated the cells in r²SCAN+rVV10 at one k-point, without spin. A cell counts as relaxed if no force is over 0.15 eV/Å. A learned potential proposes how the ions follow a strain or a field, and directions in which it slides are pinned. That can leave one cell's modulus a fifth too high. The moduli are Voigt's averages, an upper bound. Neighbours are counted within 0.4 Å of the sum of their covalent radii but not across four-membered rings, and their means are over the atoms other than hydrogen. The mean bond length averages each kind of bond's median, and leaves out bonds to hydrogen. The formation energy is from the elements' crystals and molecules, whose runs had their own cutoff and k-meshes, with no correction. The electrons' responses are plain r²SCAN's. The spectrum is of independent electrons on a finer mesh, with the empty bands raised by HSE06's shift. The index is at 633 nm, from ε∞ in a finite field, with that spectrum's dispersion. A defect's absorption can pull a cell's index below √ε∞.", "check_against_measurements": {"summary": "Against measurements on deposited films, at their measured densities, this method's mean error, and its root-mean-square error in a change, were: Young's modulus 15% high and 31% (9 cases, and 4 with no value); index 31% high and 76% (10 cases, and 7 with no value); dielectric constant κ 4% low and 23% (13 cases, and 1 with no value). Over amorphous materials of all sorts, they were 1% high and 2% for 50 bond lengths, and 1% high and 13% for 53 coordination numbers. The index did no better than predicting no change. No formation energy or thermal conductivity was compared.", "properties": {"Young's modulus": {"bar": "missed, with an error in a change of 31%, against a bar of 22% and 143% for predicting no change", "least_change_taken_as_resolved": "37%"}, "dielectric constant κ": {"bar": "missed, with an error in a change of 23%, against a bar of 15% and 40% for predicting no change", "least_change_taken_as_resolved": "27%"}, "mean bond length": {"bar": "missed, with an error in a change of 2.7% among films, against a bar of 2% and 22% for predicting no change", "least_change_taken_as_resolved": "4%"}, "mean coordination number": {"bar": "missed, with an error in a change of 13% (15% among films), against a bar of 10% and 69% for predicting no change", "least_change_taken_as_resolved": "17%"}}, "failed": {"refractive index": "an error in a change of 76%, against a bar of 3.5% and 18% for predicting no change"}}, "density_g_per_cm3": {"mean": 2.176, "standard_error": 0.0, "cells": 4}, "youngs_modulus_gpa": {"mean": 168.825, "standard_error": 3.144, "cells": 4}, "mean_coordination": {"mean": 3.33, "standard_error": 0.019, "cells": 4}, "mean_bond_length_angstrom": {"mean": 1.737, "standard_error": 0.003, "cells": 4}, "formation_energy_ev_per_atom": {"mean": 0.544, "standard_error": 0.02, "cells": 4}, "pressure_gpa": {"mean": -2.292, "standard_error": 0.574, "cells": 4}, "reuss_lower_bound_on_youngs_modulus_gpa": 146.758, "neighbours": {"C": {"C": {"number": 2.236, "median_distance_angstrom": 1.434}, "Si": {"number": 0.889, "median_distance_angstrom": 1.898}}, "Si": {"C": {"number": 2.286, "median_distance_angstrom": 1.898}, "Si": {"number": 1.571, "median_distance_angstrom": 2.376}}}, "notes_on_the_results": {"remarks": ["2 of the 6 melts ended with crystallites or stacked layers, and are left out.", "Cell 1 gave no response to a field. Its ε∞ was very uneven or far too large, as a level in the gap can make it, and is left out.", "Cell 3 gave no response to a field. The electrons didn't reach self-consistency.", "Cell 4 gave no response to a field. Its gap in r²SCAN is under 0.25 eV, which is too narrow for a finite field.", "HSE06's highest filled and lowest empty levels at Γ, which may be a defect's, lie 0.45, 0.54, 0.34 eV apart in the cells. It puts the six levels on each side of the gap 0.40 eV further apart, on average, than r²SCAN does."]}, "run_times": ["melt and quenches on learned NEPs in LAMMPS, and an anneal on PET-MAD-S 1.6, 6 runs (100 atoms): 2,600 to 5,351 s each on 4 vCPUs (AMD EPYC, Intel Xeon).", "r²SCAN+rVV10 relaxation in VASP, 4 runs (100 atoms): 391 to 720 s each on 16 vCPUs (AMD EPYC, Intel Xeon).", "r²SCAN response to a field in VASP (100 atoms): 3,438 s on 16 vCPUs (AMD EPYC).", "r²SCAN+rVV10 force constants in VASP (100 atoms): 704 s on 16 vCPUs (AMD EPYC).", "r²SCAN+rVV10 elastic constants in VASP, 4 runs (100 atoms): 487 to 1,328 s each on 16 vCPUs (AMD EPYC, Intel Xeon).", "HSE06 levels in VASP, 3 runs (100 atoms): 69 to 112 s each on 16 vCPUs (AMD EPYC, Intel Xeon).", "r²SCAN optical spectrum in VASP, 3 runs (100 atoms): 405 to 793 s each on 16 vCPUs (AMD EPYC).", "r²SCAN response to a field in VASP, with no result, 2 runs: 49 to 3,114 s each on 16 vCPUs (Intel Xeon)."]}